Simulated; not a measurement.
{"step": "RhCl3* + H* → RhCl2* + HCl*", "face": "Rh(111)", "about": "Part of a network of reactions for the thermal atomic layer deposition of Rh on itself. The slab was cut from the crystal at rev-vdW-DF2's lattice (a = 3.811 Å), and is 6.6 Å thick, with its lowest 50% of atoms held. In rev-vdW-DF2's tests of this slab with Cl, CO and an adatom, a finer k-mesh than the energies' moved an energy of adsorption by up to 0.01 eV (0.6%), a wider cell (where the site was the same) by 0.04 eV (2.1%), and more held layers by 0.06 eV (3.0%), where the percentages are of those energies' mean size. The clean slab has no moment in rev-vdW-DF2, but r²SCAN+rVV10 has a magnetic state that is 3 meV an atom lower, which isn't used.", "method": "Plane-wave PAW DFT in our DFT code. rev-vdW-DF2 made the structures and vibrations, from starts that learned potentials proposed, and r²SCAN+rVV10, optB88-vdW and RPBE are single points on those structures. optB88-vdW is close kin to rev-vdW-DF2, so their agreement shows little, and RPBE has no dispersion, so it binds large fragments too weakly. A star marks what is adsorbed. Each fragment is alone in its cell on a clean face, where a film that grows is crowded and rough. Energies are electronic, with no zero-point energy unless they say so. The slab is Rh64, with its lowest 32 atoms held, in a cell of 1.01 nm² by 25 Å, with a dipole correction. Its k-mesh is 2×2 shifted for structures and 3×3 shifted for energies, which are extrapolated from a Gaussian smearing of 0.2 eV. Each energy had a search for lower electronic states. rev-vdW-DF2's also tested for a magnet, and the other methods have spin only where it found one. Wavenumbers are with the slab held still, so by the reduced mass the stretch of a bond to one of its atoms is too low, by up to about half where that atom is much the lighter. Reactants and products are each at their lowest found, and apart, from runs that aren't among those timed here. For a metal complex that any cycle doses, a whole silane, H2, O2, O3 and N2O, that is only among the forms in which it lands from the gas. Atoms count as bonded within 1.22 times the sum of their covalent radii plus 0.1 Å, and hollows of different stacking aren't told apart.", "search": "The learned potential PET-MAD began 36 scans and 80 guesses with the bonds half made, and refined the lowest, which it also tried at 24 other places. Another learned potential climbed from 32 copies of the lowest tops. DFT tried 1 of the lowest paths, and a lower one may exist. Moves between sites and conformers are taken to be faster than the step. One calculator jumped between all these structures, which is the likely cause of any warning on its trajectory's energy.", "known_errors": ["Against 15 barriers of small molecules on Ru, Rh, Ir and NiAl, derived from measurements (three are those of functionals that match molecular beams, one of them RPBE), the mean absolute error was 0.41 eV (46% of the mean size) in rev-vdW-DF2, 0.50 (55%) in r²SCAN+rVV10, 0.35 (39%) in optB88-vdW and 0.16 (18%) in RPBE. On average rev-vdW-DF2 put the 7 from the gas 0.56 eV (77%) too low, the 5 splittings on the surface 0.29 eV (31%) too low and the 3 recombinations 0.28 eV (22%) too high. In rev-vdW-DF2, 29 differences between them of over 0.2 eV (0.87 on average) were 58% off, and 86% had the right sign. So rev-vdW-DF2 missed our pass mark (0.2 eV and 25%, with differences under 50% off and 85% right in sign). RPBE met it. Trends between faces are barely tested. No measured case had a halogen, a precursor or a large ligand, or was on Mo or a silicide.", "In all 26 whole reactions that were checked against tabulated enthalpies (of metal halides, carbonyls and RuO₄), all four methods put the way from the gaseous precursor to the film too far uphill, by a mean 1.6 to 1.9 eV a molecule (47% to 57% of the mean size). Their spread doesn't show this error, and how it's shared among the steps is unknown.", "A random 162 steps were searched again on PET-MAD alone, about three times as hard and from another seed. In rev-vdW-DF2 its top was over 0.1 eV lower (about 14% of a typical barrier) in 24, and that much higher in 11. Only 10 of the lower ones were converged saddles that lead to the products, and those were at most 0.5 eV lower.", "As a test of the program alone, VASP made r²SCAN+rVV10 single points on the same structures for 1099 steps of smaller fragments without spin. Its barriers differed from our DFT code's by a mean 0.004 eV (0.6% of their mean size), and by at most 0.03."], "outcome": "On the lowest proposed path DFT couldn't converge this step's saddle, so the barrier is only an estimate, which may be too high or too low. The top is no stationary point: DFT relaxed it with its reacting coordinates held where PET-MAD's path was highest, and with springs on any other bond within the adsorbate that was about to part. ", "reaction_energy_eV": {"rev-vdW-DF2": 1.2, "r²SCAN+rVV10": 1.31, "optB88-vdW": 1.18, "RPBE": 1.02, "range": "0.29 eV, 25% of their mean size (0.13 eV without RPBE)", "signs": "agree"}, "in_rev-vdW-DF2": {"apart": {"RhCl3*": "Rh to 3 Rh; Cl to 1 Rh (×3)", "H*": "H to 3 Rh", "RhCl2*": "Rh to 3 Rh; Cl to 2 Rh; Cl to 1 Rh", "HCl*": "Cl to 1 Rh"}, "at_the_top": {"bonds_to_the_slab_Å": {"Rh1–Rh(s)": [2.49, 2.51, 2.85], "Cl2–Rh(s)": [2.38], "Cl4–Rh(s)": [2.38]}, "own_bonds_Å": {"Rh1–Cl2": 2.3, "Rh1–Cl4": 2.3, "Cl3–H5": 1.34}, "bader_charge_e": -0.5, "bader_charges_e": {"Rh1": 0.32, "Cl2": -0.39, "Cl3": -0.31, "Cl4": -0.39, "H5": 0.26}, "work_function_eV": {"clean": 5.43, "with_it": 5.44}, "d_band_centre_of_the_bonded_atoms_when_clean_eV": -1.77, "largest_move_of_a_slab_atom_Å": 0.1, "wavenumbers_cm-1": "17i 24 38 41 51 66 110 152 175 186 208 265 270 296 2150", "structure_Å": "Rh1 0.00 0.00 2.07; Cl2 0.24 -2.26 2.45; Cl3 -3.57 -1.67 2.98; Cl4 -0.09 2.27 2.42; H5 -3.38 -0.71 2.05; Rh(s) -1.45 0.29 0.03; Rh(s) -0.03 -2.06 0.10; Rh(s) 1.39 0.28 0.02; Rh(s) -0.03 2.64 0.07"}}, "notes": ["In RPBE the top lies below the reactants or the products, so the barrier is only the rise to the higher of those."], "run_times": ["a search for a fragment's poses with the learned potential PET-MAD (68 atoms): 788 s on 16 vCPUs (AMD EPYC).", "a search for a step's saddles with the learned potential PET-MAD (69 atoms): 3,310 s on 16 vCPUs (AMD EPYC).", "rev-vdW-DF2 search for a saddle and its ends in our DFT code, with the learned potential PET-MAD choosing the steps (69 atoms): 1,432 s on 16 vCPUs (AMD EPYC).", "rev-vdW-DF2 relaxation of a slab in our DFT code (64 atoms): 27 s on 16 vCPUs (AMD EPYC).", "rev-vdW-DF2 single point on a slab in our DFT code, with a search for lower electronic states, 3 runs (64 to 69 atoms): 18 to 490 s each on 16 vCPUs (AMD EPYC).", "r²SCAN+rVV10 single point on a slab in our DFT code, with a search for lower electronic states, 2 runs (64 to 69 atoms): 101 to 149 s each on 16 vCPUs (AMD EPYC).", "optB88-vdW single point on a slab in our DFT code, with a search for lower electronic states, 2 runs (64 to 69 atoms): 40 to 52 s each on 16 vCPUs (AMD EPYC).", "RPBE single point on a slab in our DFT code, with a search for lower electronic states, 2 runs (64 to 69 atoms): 29 to 58 s each on 16 vCPUs (AMD EPYC).", "searches for saddles and their ends with a learned potential, and not DFT (69 atoms): 39 s on one shared H100.", "rev-vdW-DF2 force constants of an adsorbate by finite differences in our DFT code (69 atoms): 676 s on 16 vCPUs (AMD EPYC)."]}